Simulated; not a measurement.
{"title": "H₂O breaking the last Si–O back bond of (*O)Si(CH₃)₃, on α-cristobalite SiO₂(101) with 2.4 OSiMe₃ and 2.4 OH per nm²", "sort": "cleavage of the last back bond", "process": "chemical etching, by neutral molecules or atoms in a vacuum, with no ions, light or solvent", "equation": "(*O)Si(CH₃)₃ + H₂O(g) → *OH + Si(CH₃)₃(OH)(g)", "notation": "A star marks an atom that is bound to the rest of the solid, a dot a dangling bond, and (g) one molecule or atom in the gas.", "surface": "α-cristobalite SiO₂(101) with 2.4 OSiMe₃ and 2.4 OH per nm².", "molecules": ["H₂O, water"], "series": [{"series": "A molecule breaks one of a surface atom's bonds (the proton's relay: none; the surface: α-cristobalite SiO₂(101) with 2.4 OSiMe₃ and 2.4 OH per nm²; the site: 1; the bond: to *O (a back bond); the atom's end groups: (CH₃)₃; the atom's bonds to the solid: 1)", "what_changes": "the etchant", "here": "H₂O"}], "method": {"slab": "The slab was cut from the bulk crystal, with two sheets of tetrahedra. Its lowest layers are held at the bulk's places, and their cut bonds are capped with H. Its top was annealed with the learned potential PET-MAD-S 1.6, and r²SCAN+rVV10 then chose among several forms. SiMe₃ took the place of H in half of the silanols. For this record DFT relaxed all but the 40 held atoms of the slab's 160 (Si₃₆C₁₂H₄₈O₆₄), in a periodic cell of 12.86 by 12.86 Å at 99° (1.63 nm²) that is 25 Å high.", "dft": "Plane-wave PAW DFT, with a cutoff of 540 eV (around which the plane waves fade out), the Γ point alone, Gaussian smearing of 0.01 eV and a dipole correction. Each gas is one molecule in a box, at the same cutoff. Structures were converged on r²SCAN+rVV10's own forces, to 0.03 eV/Å unless a doubt says otherwise, by our optimiser, in which a learned potential only chooses the next point. Each energy is then a single point with a search for lower electronic states, magnetic ones included. The values in HSE06-D3(BJ), rev-vdW-DF2, RPBE and ωB97M-V are such single points on r²SCAN+rVV10's structures, and not those methods' own minima or saddles. RPBE has no dispersion term, so can put a state that dispersion binds, as it does a large adsorbed molecule, far too high.", "search": "Paths were searched with the potential PET-MAD (PET-MAD-S 1.6, learned from r²SCAN without spin), with D3(BJ) added. From 1 choice of reacting atoms it relaxed 112 poses with the bonds half made, tried to climb from 16 of them to saddles, and drove the bonds from 10 other starts, and found 26 paths, repeats included. 8 of the lowest paths were then tried in DFT. The record gives one that runs downhill from the gas if there is one, and otherwise the lowest, preferring those without side reactions. Each saddle has a negative curvature in DFT, and was followed down on both sides. A lower path, or another reaction altogether, may exist. Any barrier between the gas and the path's start wasn't searched for in DFT. Beside those counts, a second search from 40 new starts, with another learned potential, offered DFT two further paths. The path that is given came from it. The lowest product was also sought by a second search, from new starts.", "clusters": "A value “on a cluster” is the slab's in ωB97M-V, plus the named method's less ωB97M-V's on C3H14O2Si2, which is cut from each structure around the reacting atoms, with H on its 3 cut bonds. A gas is its own cluster. Those runs are the DFT code's, all-electron and scalar-relativistic, with the functionals in x2c-TZVPPall with added diffuse functions, and with no counterpoise correction. CCSD(T) is on restricted Hartree–Fock orbitals, with a frozen core and frozen natural orbitals, in x2c-TZVPPall, and MP2 adds the step to x2c-QZVPPall with diffuse functions, without extrapolating. Whatever the cluster leaves out, such as most of a molecule's binding by dispersion, stays the hybrid's. As a test of the cut, the change from r²SCAN+rVV10 to ωB97M-V in the barrier differs by 0.05 eV between cluster and slab, or 3% of that value.", "zero_point_terms": "They are harmonic, from the vibrations of 18 atoms at and around the reacting bonds, with all the others held.", "warnings": "The optimiser's points go through the program's interface for dynamics, which can warn of a trajectory's energy whenever the search jumps to an unrelated structure. A real change of electronic state at a given structure shows against its single point, and is then listed as a doubt."}, "known_errors": ["Where 17 saddles from the same search were set against experiments, mostly for small molecules on silicon and metals, r²SCAN+rVV10's energy from the gas was off by 0.38 eV on average (70% of their mean size), and too low in 16. Against seven measured activation energies of eliminations from silanes, halodisilanes and germanes in the gas, r²SCAN+rVV10 with zero-point terms was off by 0.18 eV on average (8%), and missed our mark on the changes between like reactions (0.28 eV off, or about 100% of their mean size). On those molecules ωB97M-V (7%) and CCSD(T) (5%) met our marks. The highest step of one atom's removal didn't predict the measured activation energies of eight whole etches of Si and SiO₂, and missed our mark. Three of those, all by halogens or their atoms, had a stage for which no path to a stable product was found, and the other five were off by 0.8 eV on average (about 80%).", "In a random 44 steps with a whole barrier, a harder search from another seed moved that by a mean 0.04 eV (3%), and lowered no highest saddle by over 0.05 eV, but in two it found only a barrier 0.3 or 0.5 eV (5 or 48%) higher. Of eight with a partial or stray path, it lowered one by 1.05 eV (75% of those barriers' mean). Of 11 with no barrier, it gave a saddle in one. ", "Energies are electronic ones, extrapolated to no smearing, with no zero-point, thermal or entropy terms and no spin–orbit coupling. They hold for this slab and coverage, and the slab's size wasn't varied for this case."], "doubts": ["Some of these results are doubtful; see the notes after them."], "reacting_bonds": {"mechanism_searched": "The reacting Si atom gains OH, and the O atom from which it parts gains H.", "site_and_mechanism": "directly", "bonds_to_form": ["Si134–O161", "O133–H162"], "bonds_to_break": ["O161–H162", "Si134–O133"]}, "outcome": "One saddle was found on the path.", "values": [{"quantity": "barrier", "definition": "The energy of the saddle less that of the adsorbed complex. The path itself starts 1.03 eV above the latter, and no barrier between those two was calculated.", "eV": {"r²SCAN+rVV10": 1.8, "CCSD(T) on a cluster": 1.91, "HSE06-D3(BJ)": 1.86, "rev-vdW-DF2": 1.71, "RPBE": 1.75, "ωB97M-V": 1.8}, "agreement": "The slab's 4 methods with dispersion span 0.15 eV, or 8% of r²SCAN+rVV10's value.", "zero_point_term_to_add_eV": {"r²SCAN+rVV10": -0.01}}, {"quantity": "saddle's energy from the gas", "definition": "The energy of the saddle less that of the reactants apart. It's negative where the saddle lies below the gas's level.", "eV": {"r²SCAN+rVV10": 0.99, "CCSD(T) on a cluster": 1.16, "HSE06-D3(BJ)": 1.11, "rev-vdW-DF2": 0.94, "RPBE": 1.39, "ωB97M-V": 1.06}, "agreement": "The slab's 4 methods with dispersion agree on the sign, and span 0.17 eV, or 17% of r²SCAN+rVV10's value. RPBE, without dispersion, has the same sign as r²SCAN+rVV10.", "zero_point_term_to_add_eV": {"r²SCAN+rVV10": 0.1}}, {"quantity": "reverse barrier", "definition": "The energy of the saddle less that of the path's end.", "eV": {"r²SCAN+rVV10": 1.73, "CCSD(T) on a cluster": 1.76, "HSE06-D3(BJ)": 1.83, "rev-vdW-DF2": 1.77, "RPBE": 2.4, "ωB97M-V": 1.68}, "agreement": "The slab's 4 methods with dispersion span 0.15 eV, or 9% of r²SCAN+rVV10's value.", "zero_point_term_to_add_eV": {"r²SCAN+rVV10": 0.04}}, {"quantity": "adsorption energy", "definition": "The energy of the adsorbed complex less that of the reactants apart. It's negative where the gas binds, before it reacts. Only places near the reacting sites were searched.", "eV": {"r²SCAN+rVV10": -0.81, "CCSD(T) on a cluster": -0.74, "HSE06-D3(BJ)": -0.75, "rev-vdW-DF2": -0.77, "RPBE": -0.36, "ωB97M-V": -0.74}, "agreement": "The slab's 4 methods with dispersion agree on the sign, and span 0.07 eV, or 9% of r²SCAN+rVV10's value. RPBE, without dispersion, has the same sign as r²SCAN+rVV10.", "zero_point_term_to_add_eV": {"r²SCAN+rVV10": 0.11}}, {"quantity": "reaction energy", "definition": "The energy of the products apart less that of the reactants apart. It's negative where the step releases energy. The surface after was relaxed from this path's end, and may not be in its lowest form.", "eV": {"r²SCAN+rVV10": 0.13, "CCSD(T) on a cluster": 0.26, "HSE06-D3(BJ)": 0.22, "rev-vdW-DF2": 0.0, "RPBE": -1.03, "ωB97M-V": 0.23}, "agreement": "The slab's 4 methods with dispersion span 0.23 eV, or 177% of r²SCAN+rVV10's value. RPBE, without dispersion, has the opposite sign to r²SCAN+rVV10.", "zero_point_term_to_add_eV": {"r²SCAN+rVV10": 0.0}}, {"quantity": "reaction energy before anything leaves", "definition": "The energy of the path's end less that of the reactants apart.", "eV": {"r²SCAN+rVV10": -0.74, "CCSD(T) on a cluster": -0.59, "HSE06-D3(BJ)": -0.72, "rev-vdW-DF2": -0.82, "RPBE": -1.01, "ωB97M-V": -0.62}, "agreement": "The slab's 4 methods with dispersion agree on the sign, and span 0.20 eV, or 27% of r²SCAN+rVV10's value. RPBE, without dispersion, has the same sign as r²SCAN+rVV10.", "zero_point_term_to_add_eV": {"r²SCAN+rVV10": 0.05}}, {"quantity": "desorption energy of what leaves", "definition": "The energy of the products apart less that of the path's end. It includes the surface's relaxation afterwards, and no barrier to it was searched for.", "eV": {"r²SCAN+rVV10": 0.87, "CCSD(T) on a cluster": 0.85, "HSE06-D3(BJ)": 0.94, "rev-vdW-DF2": 0.83, "RPBE": -0.01, "ωB97M-V": 0.85}, "agreement": "The slab's 4 methods with dispersion agree on the sign, and span 0.11 eV, or 13% of r²SCAN+rVV10's value.", "zero_point_term_to_add_eV": {"r²SCAN+rVV10": -0.06}}], "rate_constants": {"about": "log₁₀ of rates in s⁻¹ over one saddle at one site, by harmonic transition-state theory. Each takes its method's energies, and r²SCAN+rVV10's quantum vibrations of the atoms that the zero-point terms cover, with those under 50 cm⁻¹ raised to that. The spread is that of the methods with dispersion. It isn't the whole error, since tunnelling, other paths, anharmonic motion and the other atoms' entropy are left out. None is given where a barrier is too low for the theory, or from a molecule that the method binds by under 3kT. They haven't been checked against measurements, and aren't rates of growth or etching.", "tables": [{"of": "From the gas over the saddle. It's for a free site and an ideal gas at 1 Torr, and holds while adsorbed molecules mostly desorb again. None is given where they would mostly fill the site.", "rates": [{"celsius": 250, "log10_per_second": {"r²SCAN+rVV10": -8.7, "CCSD(T) on a cluster": -10.4, "HSE06-D3(BJ)": -9.9, "rev-vdW-DF2": -8.3, "RPBE": -12.6, "ωB97M-V": -9.4}, "spread_in_decades": 2.1}, {"celsius": 600, "log10_per_second": {"r²SCAN+rVV10": -4.6, "CCSD(T) on a cluster": -5.6, "HSE06-D3(BJ)": -5.3, "rev-vdW-DF2": -4.3, "RPBE": -6.9, "ωB97M-V": -5.0}, "spread_in_decades": 1.3}]}, {"of": "From the adsorbed complex over the saddle. The molecule can desorb instead, so this doesn't rank gases by how readily they react.", "rates": [{"celsius": 25, "log10_per_second": {"r²SCAN+rVV10": -18.0, "CCSD(T) on a cluster": -19.8, "HSE06-D3(BJ)": -19.0, "rev-vdW-DF2": -16.5, "RPBE": -17.1, "ωB97M-V": -18.0}, "spread_in_decades": 3.3}, {"celsius": 250, "log10_per_second": {"r²SCAN+rVV10": -5.1, "CCSD(T) on a cluster": -6.1, "HSE06-D3(BJ)": -5.7, "rev-vdW-DF2": -4.3, "RPBE": -4.6, "ωB97M-V": -5.1}, "spread_in_decades": 1.8}, {"celsius": 600, "log10_per_second": {"r²SCAN+rVV10": 1.7, "CCSD(T) on a cluster": 1.1, "HSE06-D3(BJ)": 1.3, "rev-vdW-DF2": 2.2, "RPBE": 2.0, "ωB97M-V": 1.7}, "spread_in_decades": 1.1}]}, {"of": "Backwards from the path's end over the saddle. The molecule can desorb instead, so this doesn't rank gases by how readily they react.", "rates": [{"celsius": 25, "log10_per_second": {"r²SCAN+rVV10": -18.9, "CCSD(T) on a cluster": -19.3, "HSE06-D3(BJ)": -20.5, "rev-vdW-DF2": -19.5, "RPBE": null, "ωB97M-V": -18.0}, "spread_in_decades": 2.5}, {"celsius": 250, "log10_per_second": {"r²SCAN+rVV10": -6.1, "CCSD(T) on a cluster": -6.4, "HSE06-D3(BJ)": -7.1, "rev-vdW-DF2": -6.5, "RPBE": null, "ωB97M-V": -5.6}, "spread_in_decades": 1.5}, {"celsius": 600, "log10_per_second": {"r²SCAN+rVV10": 0.6, "CCSD(T) on a cluster": 0.5, "HSE06-D3(BJ)": 0.1, "rev-vdW-DF2": 0.4, "RPBE": null, "ωB97M-V": 0.9}, "spread_in_decades": 0.8}]}]}, "notes": ["A separate search over sites and conformers found no product of this equation alone that lies more than 0.05 eV below this path's."], "states": {"about": "All of these are r²SCAN+rVV10's, unless a key names another method. An atom's number is its place in the cell, and a bonded neighbour is any atom within about 1.3 times the sum of the covalent radii, which at a saddle can be a mere contact. Energies count from the surface before the step, with any arriving gas far away. An imaginary wavenumber is from DFT's curvature along a direction that the optimiser's model gave, so its size is a lower limit. Stiff vibrations are the harmonic ones above 1300 cm⁻¹, of the atoms around the reacting bonds alone. A slab's gap and edges are those of the whole thin slab at its k-points, surface states and underside included, so they aren't the material's own. Where a molecule has no bound empty level, its LUMO is a state of its box. The dipole is the whole cell's, and is positive where its positive end is on top.", "in_order": [{"state": "the surface before the step", "is": "a minimum", "lengths_Å": {"Si134–O133": 1.66}, "bonded_neighbours_Å": {"O133": "Si83 1.60, Si134 1.66", "Si134": "O133 1.66, C139 1.86, C135 1.86, C143 1.86"}, "bader_charges_e": {"O133": -1.7, "Si134": 3.06}, "gap_eV": {"r²SCAN+rVV10": 5.93, "HSE06-D3(BJ)": 6.74}, "band_edges_from_the_vacuum_eV": {"r²SCAN+rVV10": {"highest_filled": -6.86, "lowest_empty": -0.93}, "HSE06-D3(BJ)": {"highest_filled": -7.51, "lowest_empty": -0.78}}, "dipole_e_Å": 0.44, "angles_deg": {"Si134–O133–Si83": 163}}, {"state": "the arriving gas", "is": "a molecule of H₂O", "lengths_Å": {"O161–H162": 0.96}, "stiff_vibrations_per_cm": [1642, 3811, 3913], "bonded_neighbours_Å": {"O161": "H162 0.96, H163 0.96", "H162": "O161 0.96"}, "bader_charges_e": {"O161": -1.13, "H162": 0.57}, "homo_lumo_gap_eV": {"r²SCAN+rVV10": 7.22, "HSE06-D3(BJ)": 7.97}}, {"state": "the adsorbed complex", "is": "a minimum off the path, the lowest that was found with the gas whole, which may lie at another site", "energy_eV": -0.81, "lengths_Å": {"O161–H162": 0.97, "O161–H101": 1.68, "H163–O105": 1.86}, "bonded_neighbours_Å": {"H101": "O97 0.99", "O105": "Si81 1.62, Si106 1.69", "O161": "H162 0.97, H163 0.97", "H162": "O161 0.97", "H163": "O161 0.97"}, "bader_charges_e": {"H101": 0.67, "O105": -1.68, "O161": -1.22, "H162": 0.61, "H163": 0.61, "sum over the atoms from the gas": 0.01}, "gap_eV": {"r²SCAN+rVV10": 5.99, "HSE06-D3(BJ)": 6.81}, "dipole_e_Å": 0.43}, {"state": "the path's start", "is": "a minimum", "energy_eV": 0.22, "lengths_Å": {"Si134–O161": 2.72, "O133–H162": 3.06, "O161–H162": 0.96, "Si134–O133": 1.68}}, {"state": "the saddle", "is": "a saddle", "energy_eV": 0.99, "lengths_Å": {"Si134–O161": 1.82, "O133–H162": 2.05, "O161–H162": 0.98, "Si134–O133": 2.21}, "angles_deg": {"H162–O161–Si134": 109, "O133–Si134–O161": 76, "O161–H162–O133": 105, "Si134–O133–H162": 66}, "imaginary_wavenumber_per_cm": 117, "bonded_neighbours_Å": {"O133": "Si83 1.57, Si134 2.21", "Si134": "O161 1.82, O133 2.21, C135 1.86, C143 1.86, C139 1.90", "O161": "H162 0.98, H163 1.01, Si134 1.82", "H162": "O161 0.98"}, "bader_charges_e": {"O133": -1.62, "Si134": 3.02, "O161": -1.36, "H162": 0.64}, "gap_eV": {"r²SCAN+rVV10": 5.39, "HSE06-D3(BJ)": 6.26}, "dipole_e_Å": 0.31}, {"state": "the path's end", "is": "a minimum", "energy_eV": -0.74, "lengths_Å": {"Si134–O161": 1.67, "O133–H162": 0.99, "O161–H162": 1.63, "Si134–O133": 3.76}, "bonded_neighbours_Å": {"O133": "H162 0.99, Si83 1.61", "Si134": "O161 1.67, C135 1.86, C143 1.86, C139 1.86", "O161": "H163 0.98, Si134 1.67", "H162": "O133 0.99"}, "bader_charges_e": {"O133": -1.52, "Si134": 3.05, "O161": -1.48, "H162": 0.66}, "gap_eV": {"r²SCAN+rVV10": 5.92, "HSE06-D3(BJ)": 6.73}, "dipole_e_Å": 0.53}, {"state": "the surface after the step", "is": "a minimum", "lengths_Å": {"O133–H162": 0.97}, "stiff_vibrations_per_cm": [3741], "bonded_neighbours_Å": {"O133": "H162 0.97, Si83 1.63", "H162": "O133 0.97"}, "bader_charges_e": {"O133": -1.45, "H162": 0.62}, "gap_eV": {"r²SCAN+rVV10": 5.94, "HSE06-D3(BJ)": 6.77}, "band_edges_from_the_vacuum_eV": {"r²SCAN+rVV10": {"highest_filled": -6.98, "lowest_empty": -1.05}, "HSE06-D3(BJ)": {"highest_filled": -7.65, "lowest_empty": -0.87}}, "dipole_e_Å": 0.4}, {"state": "the leaving gas", "is": "a molecule of SiC₃H₁₀O", "lengths_Å": {"Si134–O161": 1.66}, "bonded_neighbours_Å": {"Si134": "O161 1.66, C135 1.86, C139 1.87, C143 1.87", "O161": "H163 0.96, Si134 1.66"}, "bader_charges_e": {"Si134": 3.05, "O161": -1.43}, "homo_lumo_gap_eV": {"r²SCAN+rVV10": 6.57, "HSE06-D3(BJ)": 6.95}}]}, "structures": {"about": "Positions in Å of the reacting groups and the atoms that hold them, with the vacuum along +z. The minima and saddles are r²SCAN+rVV10's. The slab is periodic in its plane, so two bonded atoms may be printed a cell apart.", "the path's start": "Si83 8.97 8.73 12.86; O133 8.76 7.98 14.26; Si134 8.49 7.65 15.89; C135 9.11 9.07 16.93; H136 9.43 9.91 16.31; H137 8.32 9.44 17.59; H138 9.96 8.77 17.55; C139 6.76 7.04 16.27; H140 6.01 7.80 16.48; H141 6.40 6.41 15.45; H142 6.85 6.39 17.14; C143 9.49 6.12 16.27; H144 10.42 6.03 15.71; H145 9.74 6.12 17.33; H146 8.92 5.21 16.07; O161 6.77 9.66 15.28; H162 6.95 10.40 14.69; H163 6.19 9.09 14.76", "the saddle": "Si83 8.97 8.77 12.92; O133 8.69 8.17 14.35; Si134 7.55 8.14 16.25; C135 9.08 8.95 16.94; H136 9.36 9.83 16.37; H137 8.94 9.23 17.98; H138 9.92 8.26 16.86; C139 6.28 8.36 17.64; H140 6.21 9.40 17.99; H141 5.28 8.03 17.36; H142 6.60 7.75 18.50; C143 7.40 6.31 15.94; H144 8.37 5.82 15.86; H145 6.84 5.84 16.75; H146 6.86 6.11 15.01; O161 6.56 9.20 15.15; H162 7.11 9.47 14.38; H163 5.79 8.72 14.71", "the path's end": "Si83 8.86 8.94 12.78; O133 8.69 8.08 14.13; Si134 6.76 7.29 17.27; C135 7.75 8.39 18.40; H136 7.24 9.34 18.57; H137 7.92 7.92 19.37; H138 8.72 8.61 17.95; C139 5.02 7.02 17.88; H140 4.52 7.96 18.09; H141 4.42 6.48 17.14; H142 5.02 6.42 18.80; C143 7.65 5.68 17.00; H144 8.68 5.86 16.66; H145 7.71 5.09 17.92; H146 7.17 5.06 16.24; O161 6.70 8.12 15.82; H162 7.96 8.21 14.79; H163 5.98 7.94 15.19"}, "notes_on_the_results": {"doubts": ["The groups are crowded, and this is one of several ways to place them.", "The path's start lies 1.03 eV above the adsorbed complex. No path up to it was converged, so a higher saddle may lie there."]}, "run_times": ["search for the step's paths with the learned potential PET-MAD and D3(BJ) (163 atoms): 4,633 s on 16 vCPUs (AMD EPYC).", "starts for a second search with the learned potential PET-MAD and D3(BJ) (163 atoms): 749 s on 8 vCPUs (AMD EPYC).", "searches for saddles and their ends with a learned potential, and not DFT (163 atoms): 30 s on one shared H100.", "single points on a second search's paths with the learned potential PET-MAD and D3(BJ) (163 atoms): 408 s on 4 vCPUs (AMD EPYC).", "r²SCAN+rVV10 relaxation, with the learned potential PET-MAD choosing the steps, 10 runs (148 to 163 atoms): 58 to 202 s each on 16 vCPUs (AMD EPYC, Intel Xeon).", "r²SCAN+rVV10 single point, with a search for lower electronic states, 13 runs (148 to 163 atoms): 50 to 111 s each on 16 vCPUs (AMD EPYC).", "r²SCAN+rVV10 relaxation of a molecule in the DFT code, with the learned potential PET-MAD choosing the steps, 3 runs (3 to 15 atoms): 9 to 70 s each on 8 vCPUs (AMD EPYC, Intel Xeon).", "r²SCAN+rVV10 single point of a molecule in the DFT code, with a search for lower electronic states, 3 runs (3 to 15 atoms): 13 to 91 s each on 8 vCPUs (AMD EPYC, Intel Xeon).", "r²SCAN+rVV10 search for saddles and their ends in the DFT code, with the learned potential PET-MAD choosing the steps (163 atoms): 1,717 s on 16 vCPUs (AMD EPYC).", "search for the lowest product with the learned potential PET-MAD and D3(BJ) (163 atoms): 818 s on 16 vCPUs (AMD EPYC).", "first guesses at the step's saddles with the learned potential PET-MAD and D3(BJ) (163 atoms): 463 s on 16 vCPUs (Intel Xeon).", "relaxations with a learned potential, and not DFT (148 atoms): 49 s on one shared H100.", "checks of the proposed structures with the learned potential PET-MAD and D3(BJ) (163 atoms): 79 s on 8 vCPUs (AMD EPYC).", "rev-vdW-DF2 single point of a molecule in the DFT code, with a search for lower electronic states, 2 runs (3 to 15 atoms): 9 to 31 s each on 8 vCPUs (AMD EPYC).", "RPBE single point of a molecule in the DFT code, with a search for lower electronic states, 2 runs (3 to 15 atoms): 6 to 16 s each on 8 vCPUs (AMD EPYC).", "HSE06-D3(BJ) single point of a molecule in the DFT code, with a search for lower electronic states, 2 runs (3 to 15 atoms): 11 to 37 s each on 8 vCPUs (AMD EPYC).", "ωB97M-V single point of a molecule in the DFT code, with a search for lower electronic states, 2 runs (3 to 15 atoms): 30 to 93 s each on 8 vCPUs (AMD EPYC).", "rev-vdW-DF2 single point, with a search for lower electronic states (160 atoms): 65 s on 16 vCPUs (AMD EPYC).", "RPBE single point, with a search for lower electronic states (160 atoms): 53 s on 16 vCPUs (AMD EPYC).", "HSE06-D3(BJ) single point, with a search for lower electronic states (160 atoms): 13 s on one H200.", "ωB97M-V single point, with a search for lower electronic states (160 atoms): 24 s on one H200.", "rev-vdW-DF2 single points on 4 structures in the DFT code, with a search for lower electronic states (163 atoms): 290 s on 16 vCPUs (Intel Xeon).", "RPBE single points on 4 structures in the DFT code, with a search for lower electronic states (163 atoms): 182 s on 16 vCPUs (AMD EPYC).", "HSE06-D3(BJ) single points on 4 structures in the DFT code, with a search for lower electronic states (163 atoms): 53 s on one H100.", "ωB97M-V single points on 4 structures in the DFT code, with a search for lower electronic states (163 atoms): 111 s on one H100.", "r²SCAN+rVV10 force constants by finite differences in the DFT code, 5 runs (148 to 163 atoms): 165 to 1,469 s each on 16 vCPUs (AMD EPYC, Intel Xeon).", "r²SCAN+rVV10 force constants by finite differences in the DFT code, 2 runs (3 to 15 atoms): 32 to 351 s each on 8 vCPUs (AMD EPYC).", "single points of a molecule or a capped cluster in HSE06-D3(BJ), ωB97M-V, r²SCAN+rVV10, in a triple-zeta basis, in the DFT code, 7 runs (3 to 21 atoms): 2 to 19 s each on 8 vCPUs (AMD EPYC).", "CCSD(T) of a molecule or a capped cluster in a triple-zeta basis, with MP2 in a quadruple-zeta one, in the DFT code, 4 runs (18 to 21 atoms): 43 to 75 s each on 16 vCPUs (AMD EPYC).", "CCSD(T) of a molecule or a capped cluster in a triple-zeta basis, with MP2 in a quadruple-zeta one, in the DFT code, 3 runs (3 to 15 atoms): 3 to 137 s each on 8 vCPUs (AMD EPYC, Intel Xeon)."]}